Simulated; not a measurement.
{"formula": "CaYCuTeSe2", "space_group": "Cmcm", "property": "point defect", "of": {"defect": "N on Te's site"}, "method": {"name": "HSE06 supercell at one k-point, with the atoms held where r²SCAN+rVV10 left them after a search in PBEsol, and corrected for its size", "program": "VASP 6.6.1, with our DFT code for the band gap and the permittivities, and pydefect 0.10.1 for the correction"}, "notes": ["Charges from +1 to −1 were calculated, in a supercell of 60 atoms whose images lie 11.1 Å apart. There, at one mean-value k-point, away from Γ, VASP relaxed nine defect structures with PBEsol, and then, with r²SCAN+rVV10, the best at each charge that the defect held. A relaxation stops, often at its first step in the second functional, once it is predicted to gain under 4 meV more in the first or 8 meV in the second, and that gain is counted. One that runs out of steps may have up to 50 meV left. The size correction (after Kumagai and Oba) uses a static permittivity of 13.1 to 17.3 by axis.", "Only the nearest neighbours are listed, so longer bonds may be left out.", "The remaining notes are on the crystal's structure and ground state.", "r²SCAN+rVV10 puts Cu's and Ag's filled d levels too high, so such a compound's gap is typically 0.6 to 1.1 eV too narrow, and can close."], "values": {"host_band_gap_eV": 1.47, "stable_charges": [0, -1], "transition_levels": [{"charges": "0/-1", "above_valence_band_eV": 0.16, "below_conduction_band_eV": 1.31}]}, "structure": {"cell": {"a": 4.034, "b": 13.549, "c": 11.07}, "sites": [["Ca", "4c", 0, 0.2187, 0.25], ["Y", "4a", 0, 0, 0], ["Cu", "4c", 0, 0.5242, 0.25], ["Te", "4c", 0, 0.9013, 0.25], ["Se", "8f", 0, 0.3648, 0.5766]], "relaxed_in": "r²SCAN+rVV10", "starting_structure": "a calculated one from the Open Quantum Materials Database"}, "ground_state": {"method": "r²SCAN+rVV10", "program": "our DFT code", "energy_above_hull_meV_per_atom": 41, "magnetic_order": "none"}, "notes_on_the_results": {"notes": ["VASP then ran HSE06 on three of the defect's structures and on the perfect cell, with the atoms held. Those are the states that were stable in r²SCAN or might become so, and the hybrid hasn't tested any other charge. The valence-band top is the perfect cell's highest level, moved by r²SCAN's step from its k-point to the true top, and the gap of 1.5 eV is HSE06's by our DFT code. These values leave out spin–orbit coupling, which narrows the ground state's gap by 0.07 eV.", "As the Fermi level rises through the gap, the defect's charge goes from 0 to −1. (0/−1) lies 0.16 eV above the valence-band top and 1.31 eV below the conduction-band bottom. No positive state was found to be stable in the gap.", "Counting from the valence-band top, the study from r²SCAN+rVV10's energies, in the same gap, has (0/−1) at 0.25 eV.", "At a charge of −1, it has 2 Cu at 2.06 Å and 2 Y at 2.24 Å, where Te had 2 Cu at 2.62 Å, 2 Y at 3.07 Å and 2 Ca at 3.19 Å (of which 2 Ca are now 3.78 Å away), and lies 0.7 Å off the site. At a charge of 0, with one unpaired electron and 77% of the atoms' spin on one N and two Cu, it has 2 Cu at 1.93 Å and 2 Y at 2.34 Å, where Te had 2 Cu at 2.62 Å, 2 Y at 3.07 Å and 2 Ca at 3.19 Å (of which 2 Ca are now 4.08 Å away), and lies 1.0 Å off the site."], "on_the_method": {"known_error": "Only two deep acceptors' levels were checked, which were 0.06 and 0.13 eV deeper than measured."}}, "run_times": {"this_property": ["Our DFT code, r²SCAN single point, 2 runs (12 atoms): 12 s (40 k-points) and 36 s (144 k-points) on 4 vCPUs (AMD EPYC).", "Our DFT code, r²SCAN single point with band energies, 2 runs (12 atoms, 40 k-points): 16 s (bands at 4 k-points) and 27 s (bands at 52 k-points) on 4 vCPUs (AMD EPYC).", "Our DFT code, HSE06 single point with band energies (12 atoms, 81 k-points, bands at 1 k-point): 2.6 min on 16 vCPUs (AMD EPYC).", "Our DFT code, r²SCAN single point with band energies (12 atoms, 96 k-points, bands at 4 k-points): 21 s on 4 vCPUs (Intel Xeon).", "Our DFT code, r²SCAN DFPT Γ-point phonons, permittivity and Born charges with their ground state (12 atoms, 96 k-points, further k-points of its own for the field's response): 2.7 min on 16 vCPUs (Intel Xeon).", "pydefect, finite-size charge corrections, 16 runs: 2 to 3 s each on 4 vCPUs, summing to 38 s.", "Its runs, timed or not, include those on the perfect crystal, and the semilocal search for the defect's structures."]}}